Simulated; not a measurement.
{"formula": "BaZnGe", "space_group": "P6_3/mmc", "property": "vacancy", "of": {"defect": "Zn vacancy", "charge": 0}, "method": {"name": "r²SCAN supercell, relaxed in a fixed cell", "program": "dft", "known_error": "In 25 pure metals the vacancy's energy was 0.3 eV from the measured one on average and up to 1.1 eV off; no alloy or metallic compound was checked, and of magnetic compounds only two oxides, whose O vacancies were 0.3 and 0.9 eV too high."}, "notes": ["It is in a supercell of 54 atoms that repeats every 9.8 Å.", "Its cell was run without spin, so no moment was looked for.", "In the compound the chemical potential of Zn is at most its element's, and wherever it is lower, the vacancy costs less by as much."], "caution": "Some of these results are doubtful; see the notes after them.", "values": {"formation_energy_with_its_atom_put_in_its_element_eV": 1.31, "the_same_with_no_atom_moved_eV": 1.51, "element_as": "hcp Zn (space group P6_3/mmc)", "change_of_net_moment_muB": null}, "structure": {"cell": {"a": 4.424, "c": 9.782}, "sites": [["Ba", "2a", 0, 0, 0], ["Zn", "2c", "1/3", "2/3", 0.25], ["Ge", "2d", "1/3", "2/3", 0.75]], "relaxed_in": "r²SCAN", "starting_structure": "a measured one from the Crystallography Open Database"}, "ground_state": {"method": "r²SCAN", "program": "dft", "energy_above_hull_meV_per_atom": 0, "magnetic_order": "none"}, "notes_on_the_results": {"notes": ["The energy with no atom moved is rough, since it adds the gain by relaxing as found on the relaxation's coarser k-points.", "Relaxing moves the nearest atoms: 3 Ge by 0.15 Å outwards.", "The final run's finer k-points raised the vacancy's energy by 0.08 eV, which is included. A learned potential (PET-OMat) gave DFT its first guess, and found no other low minimum by pushing the atoms around this vacancy."]}, "run_times": {"this_property": ["The learned potential PET-OMat, relaxations of a supercell with a vacancy (53 atoms, 1 defect position): 40 s on 16 vCPUs (AMD EPYC).", "r²SCAN relaxation in a fixed cell, 2 runs (12 k-points, 4 steps): 24 s (53 atoms) and 39 s (54 atoms) on 16 vCPUs (AMD EPYC).", "r²SCAN single point, 3 runs: from 6 s (6 atoms, 108 k-points) to 50 s (53 atoms, 12 k-points) on 4 vCPUs (AMD EPYC), summing to 76 s.", "r²SCAN single point (53 atoms, 150 k-points): 78 s on 16 vCPUs (AMD EPYC).", "Together these used 53 vCPU-minutes.", "Its runs, timed or not, include those on the perfect crystal, but not any shared ones behind its element's energy."]}}